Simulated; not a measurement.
{"material": "amorphous In₇₉Sn₁₃Ga₈ oxide", "family": "amorphous oxide semiconductors", "design": {"base": "In", "second": "Sn", "second_percent": 13, "third": "Ga", "third_percent": 8, "fourth": null, "fourth_percent": 0}, "nominal_atomic_percent": {"Ga": 3.12, "In": 30.8, "O": 61.01, "Sn": 5.07}, "method": "One cell of this glass, which learned potentials quenched from the melt and DFT then relaxed. One cell's values scatter about the glass's. Springs kept the hot anions from pairing. So fast a quench leaves more disorder than a real glass has, and the composition may really crystallise or unmix. VASP then calculated the cells in r²SCAN+rVV10 at one k-point, without spin. A cell counts as relaxed if no force is over 0.15 eV/Å. A learned potential proposes how the ions follow a strain or a field, and directions in which it slides are pinned. That can leave one cell's modulus a fifth too high. The moduli are Voigt's averages, an upper bound. Neighbours are counted within 1.32 times the cation's usual distance to its three nearest anions, and their means are over the cations. The mean bond length averages each kind of bond's median. The formation energy is from the elements' crystals and molecules, whose runs had their own cutoff and k-meshes, with no correction. The electrons' responses are plain r²SCAN's. ε∞ is from our DFT code, by perturbation theory on a 3×3×3 mesh, with the cells as VASP had relaxed them. The ions' part of κ is VASP's, with Born charges from a finite field at one k-point. The spectrum is VASP's, of independent electrons on a 3×3×3 mesh, with the empty bands raised by HSE06's shift. Tauc's line is fitted where α is 30,000 to 200,000 per cm, and no gap is given where it ends well below the cells' lowest transitions. The index is at 633 nm, from our DFT code's ε∞, with that spectrum's dispersion.", "check_against_measurements": {"summary": "Against measurements on dense films and bulk glasses of oxides and oxynitrides, this method's mean error, and its root-mean-square error in a change, were: density 1% low and 5% (45 cases); Young's modulus 18% low and 21% (29 cases); index 1% high and 3% (34 cases); dielectric constant κ 3% low and 37% (76 cases); Tauc gap 13% low and 23% (31 cases, and 1 with no value). Over amorphous materials of all sorts, they were 1% high and 2% for 50 bond lengths, and 1% high and 13% for 53 coordination numbers. No formation energy or thermal conductivity was compared. Those cases had ε∞ from VASP's finite field at one k-point, so the index and κ with our DFT code's ε∞ haven't been compared with measurements.", "properties": {"density": {"bar": "met", "least_change_taken_as_resolved": "12%"}, "Young's modulus": {"bar": "missed, with an error in a change of 21% (23% among films), against a bar of 11% and 64% for predicting no change", "least_change_taken_as_resolved": "26%"}, "refractive index": {"bar": "missed, with an error in a change of 4.1% among films, against a bar of 3.5% and 19% for predicting no change", "least_change_taken_as_resolved": "7%"}, "dielectric constant κ": {"bar": "missed, with an error in a change of 37% (45% among films), against a bar of 15% and 90% for predicting no change", "least_change_taken_as_resolved": "57%"}, "mean bond length": {"bar": "missed, with an error in a change of 2.7% among films, against a bar of 2% and 22% for predicting no change", "least_change_taken_as_resolved": "4%"}, "mean coordination number": {"bar": "missed, with an error in a change of 13% (15% among films), against a bar of 10% and 69% for predicting no change", "least_change_taken_as_resolved": "17%"}}}, "atoms_in_the_cell": {"Ga": 3, "In": 31, "O": 61, "Sn": 5}, "density_g_per_cm3": 6.858, "youngs_modulus_gpa": 121.262, "mean_coordination": 5.769, "mean_bond_length_angstrom": 2.139, "formation_energy_ev_per_atom": -1.813, "static_dielectric_constant": 17.981, "refractive_index": 2.191, "bulk_modulus_gpa": 127.105, "shear_modulus_gpa": 45.213, "electronic_dielectric_constant": 4.49, "hse06_gap_between_levels_at_gamma_ev": 2.074, "failures": [], "structure_from_the_learned_potential": {"cubic_cell_side_angstrom": 10.933, "positions_angstrom": {"Ga": [[10.363, 2.038, 7.473], [10.812, 0.304, 4.761], [0.69, 4.612, 9.233]], "In": [[1.987, 1.83, 9.516], [1.093, 6.899, 1.097], [6.36, 8.096, 8.147], [5.893, 6.096, 0.317], [1.536, 10.231, 7.614], [8.915, 7.9, 9.971], [3.812, 7.925, 5.964], [8.34, 7.07, 5.106], [8.511, 4.763, 8.539], [9.154, 6.248, 2.036], [0.421, 7.255, 7.833], [2.718, 9.805, 3.187], [2.015, 2.219, 3.338], [6.039, 9.86, 5.299], [7.421, 2.234, 6.301], [4.925, 1.066, 0.981], [4.533, 0.111, 8.598], [2.245, 4.136, 6.526], [7.503, 10.768, 10.628], [0.714, 6.774, 4.629], [9.137, 9.886, 7.343], [5.431, 3.214, 9.014], [4.24, 1.508, 5.786], [0.46, 10.368, 10.613], [3.594, 6.314, 8.98], [10.039, 9.208, 2.19], [3.305, 4.245, 1.05], [6.451, 8.579, 2.268], [7.945, 1.048, 3.034], [3.721, 8.919, 0.022], [4.02, 6.53, 3.269]], "O": [[9.061, 2.025, 1.442], [5.024, 6.661, 7.27], [9.474, 3.386, 10.115], [4.371, 4.857, 10.327], [10.324, 5.85, 9.049], [10.547, 8.94, 8.795], [1.438, 0.312, 3.819], [2.831, 2.787, 5.093], [0.785, 4.836, 5.295], [10.66, 5.075, 1.12], [4.997, 9.43, 7.16], [6.731, 5.607, 4.818], [0.182, 3.055, 3.001], [6.735, 1.77, 10.35], [9.421, 5.523, 4.09], [2.927, 0.867, 7.447], [1.849, 5.65, 8.075], [1.594, 3.815, 10.622], [8.766, 1.025, 7.416], [3.441, 2.383, 1.887], [5.357, 10.348, 10.341], [7.738, 4.707, 1.831], [4.126, 10.662, 4.719], [4.738, 7.591, 1.545], [7.637, 8.719, 6.264], [5.067, 7.593, 9.773], [0.304, 0.731, 8.659], [5.123, 4.972, 2.29], [10.249, 7.322, 6.084], [8.238, 2.936, 4.268], [2.453, 10.274, 9.68], [7.938, 6.783, 8.484], [9.394, 10.126, 0.333], [10.896, 10.11, 6.188], [6.927, 4.505, 10.11], [0.005, 7.428, 2.905], [10.107, 7.598, 0.614], [7.009, 0.65, 4.892], [9.34, 3.629, 6.856], [7.45, 7.412, 0.654], [6.765, 4.027, 7.457], [10.794, 1.969, 5.567], [5.377, 8.144, 4.243], [2.191, 8.276, 7.236], [4.036, 1.904, 9.983], [3.944, 10.276, 1.649], [1.208, 9.316, 1.442], [2.394, 5.683, 2.221], [6.861, 10.584, 1.774], [0.884, 1.417, 0.42], [3.709, 5.738, 5.236], [4.073, 4.059, 7.546], [2.517, 7.966, 4.228], [5.641, 1.51, 7.416], [7.773, 9.493, 8.991], [0.938, 3.167, 8.044], [6.418, 2.393, 2.069], [8.283, 8.003, 3.174], [2.355, 7.326, 10.422], [5.615, 3.202, 5.044], [9.558, 10.727, 3.54]], "Sn": [[6.587, 4.019, 3.393], [10.081, 3.744, 4.755], [7.768, 3.167, 0.442], [5.367, 4.935, 6.199], [10.77, 3.08, 0.922]]}}, "structure_relaxed_by_dft": {"cubic_cell_side_angstrom": 10.893, "positions_angstrom": {"Ga": [[10.313, 2.023, 7.471], [10.774, 0.309, 4.745], [0.567, 4.558, 9.28]], "In": [[1.991, 1.827, 9.493], [1.094, 6.872, 1.099], [6.317, 8.087, 8.116], [5.884, 6.069, 0.311], [1.539, 10.192, 7.582], [8.896, 7.824, 9.912], [3.798, 7.904, 5.94], [8.29, 7.052, 5.094], [8.459, 4.774, 8.447], [9.117, 6.235, 2.034], [0.427, 7.212, 7.82], [2.703, 9.768, 3.152], [2.027, 2.219, 3.348], [6.008, 9.836, 5.265], [7.387, 2.222, 6.272], [4.927, 1.052, 0.996], [4.512, 0.112, 8.582], [2.192, 4.109, 6.554], [7.495, 10.725, 10.576], [0.732, 6.771, 4.638], [9.11, 9.834, 7.31], [5.422, 3.194, 8.98], [4.22, 1.507, 5.773], [0.465, 10.31, 10.565], [3.571, 6.257, 8.94], [10.001, 9.181, 2.187], [3.312, 4.213, 1.052], [6.42, 8.564, 2.242], [7.917, 1.056, 3.013], [3.707, 8.873, 0.016], [4.004, 6.507, 3.258]], "O": [[9.053, 2.029, 1.43], [4.999, 6.634, 7.236], [9.547, 3.373, 10.029], [4.382, 4.813, 10.283], [10.227, 5.876, 9.053], [10.531, 8.906, 8.774], [1.424, 0.313, 3.779], [2.796, 2.782, 5.116], [0.763, 4.836, 5.3], [10.61, 5.046, 1.106], [4.958, 9.413, 7.126], [6.68, 5.592, 4.781], [0.191, 3.054, 3.014], [6.772, 1.785, 10.261], [9.345, 5.499, 4.076], [2.903, 0.891, 7.43], [1.793, 5.595, 8.102], [1.607, 3.794, 10.613], [8.723, 1.006, 7.382], [3.461, 2.359, 1.908], [5.37, 10.299, 10.306], [7.706, 4.699, 1.8], [4.097, 10.638, 4.685], [4.717, 7.554, 1.532], [7.597, 8.714, 6.226], [5.043, 7.552, 9.734], [0.293, 0.705, 8.65], [5.103, 4.953, 2.271], [10.194, 7.308, 6.08], [8.205, 2.926, 4.241], [2.478, 10.225, 9.634], [7.889, 6.772, 8.387], [9.373, 10.129, 0.354], [10.869, 10.064, 6.163], [6.954, 4.509, 10.045], [0.004, 7.404, 2.914], [10.076, 7.587, 0.616], [6.978, 0.657, 4.862], [9.3, 3.628, 6.824], [7.432, 7.397, 0.636], [6.725, 4.016, 7.401], [10.76, 1.971, 5.563], [5.353, 8.119, 4.216], [2.183, 8.232, 7.205], [4.04, 1.893, 9.973], [3.96, 10.221, 1.642], [1.233, 9.266, 1.432], [2.382, 5.648, 2.222], [6.834, 10.564, 1.76], [0.913, 1.385, 0.443], [3.656, 5.717, 5.215], [4.042, 4.04, 7.535], [2.507, 7.95, 4.212], [5.625, 1.498, 7.398], [7.766, 9.443, 8.955], [0.902, 3.145, 8.051], [6.406, 2.394, 2.027], [8.24, 7.991, 3.164], [2.344, 7.281, 10.377], [5.569, 3.184, 5.003], [9.513, 10.694, 3.529]], "Sn": [[6.562, 4.004, 3.368], [10.037, 3.742, 4.745], [7.794, 3.174, 0.403], [5.315, 4.912, 6.16], [10.776, 3.049, 0.951]]}}, "run_times": ["r²SCAN response to a field in our DFT code, 4 runs (100 atoms): 29 to 34 s each on one H100."]}